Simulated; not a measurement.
{"formula": "Zr2Cr4Al3C3", "space_group": "C2/c", "property": "magnetic moments under pressure", "method": {"name": "r²SCAN, from cells of slightly less and more volume with the shape and atoms relaxed, at 0 K", "program": "dft", "known_error": "In our tests of r²SCAN on three strongly magnetic metals, the net moment's fall with pressure was within 12% of the measured one in two of them, but three times too small in YFe₂, and in 29 crystals whose d ln m/d ln V was 1 or more, another meta-GGA found no magnetic order in half, and typically differed by a factor of two in the rest."}, "notes": ["r²SCAN can give V, Cr or Mn moments that are too large, or that the real metal lacks, and may then make it far too soft. In one test, on ten metals in which a third or more of the atoms were of those elements and had at least 1 μB, three bulk moduli were 24 to 43% below the measured ones, and the rest within 18%.", "The remaining notes are on the crystal's structure and ground state.", "r²SCAN puts the magnetic metals Cr, Fe and Co too low in energy beside many of their compounds, so one that has been made can seem unstable, most of all where that element is among its competing phases.", "r²SCAN can give a metal moments that are too large, or that the real one lacks, and can choose the wrong order."], "values": {"log_moment_slope_with_log_volume": 2.99, "hydrostatic_bulk_modulus_GPa": 150}, "structure": {"cell": {"a": 9.053, "b": 5.232, "c": 13.275, "beta": 103.29}, "sites": [["Zr", "8f", 0.0425, 0.081, 0.887], ["Cr", "8f", 0.1084, 0.4097, 0.0756], ["Cr", "8f", 0.2283, 0.4194, 0.4243], ["Al", "4e", 0, 0.4257, 0.25], ["Al", "8f", 0.2449, 0.1601, 0.2501], ["C", "4c", 0.25, 0.25, 0], ["C", "8f", 0.0863, 0.2588, 0.4998]], "relaxed_in": "r²SCAN", "starting_structure": "a calculated one from the Open Quantum Materials Database"}, "ground_state": {"method": "r²SCAN", "program": "dft", "energy_above_hull_meV_per_atom": 14, "magnetic_order": "antiferromagnetic"}, "notes_on_the_results": {"notes": ["With 2% less and more volume (steps of 0.02 in ln V), and the shape and atoms relaxed, in the same magnetic order, the pressure changes by +3.17 and −2.84 GPa, which is a bulk modulus of 150 GPa. Each 1% of volume changes a by 0.34%, b by 0.33% and c by 0.33%, and the angles too.", "The integral of the spin density's size, which is 0.61 μB per atom, changes by −5.92% when squeezed and by +6.04% when stretched, so d ln m/d ln V is 2.99."]}, "run_times": {"this_property": ["r²SCAN relaxation in a fixed cell, 7 runs (24 atoms, 297 k-points, spin-polarised): from 2.3 min (2 steps) to 9.6 min (4 steps) on 16 vCPUs (Intel Xeon), summing to 30 min."]}}